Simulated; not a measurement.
{"formula": "Mg4Pt", "space_group": "Pbam", "property": "plasma frequency and Fermi velocity", "method": {"name": "r²SCAN", "program": "The DFT code and BoltzTraP2 26.3.1", "known_error": "In our tests on 28 metals, its plasma frequencies missed the measured ones by 13% in the median and were mostly too high, most of all in the magnets Fe and FeSn, at 1.7 and 2.6 times the measured."}, "notes": ["BoltzTraP2 interpolated the bands from 1170 irreducible k-points. The sums over the Fermi surface are at 300 K, without spin–orbit coupling. The plasma frequency is Drude's, unscreened. All electrons are taken to have one mean free path λ, which isn't calculated. Correlations that make electrons heavier are left out."], "structure": {"cell": {"a": 5.599, "b": 7.971, "c": 4.629}, "sites": [["Mg", "4g", 0.0939, 0.3258, 0], ["Mg", "4h", 0.2322, 0.0753, 0.5], ["Pt", "2a", 0, 0, 0]], "relaxed_in": "r²SCAN", "starting_structure": "a calculated one from the Alexandria database"}, "values": {"plasma_frequency_eV": 6.29, "rms_fermi_velocity_1e5_m_per_s": 9.07, "resistivity_times_mean_free_path_1e-16_ohm_m2": 11.9, "lowest_plasma_frequency_eV": 5.64, "highest_plasma_frequency_eV": 6.7, "resistivity_times_mean_free_path_along_best_axis_1e-16_ohm_m2": 11.0, "resistivity_times_mean_free_path_along_worst_axis_1e-16_ohm_m2": 14.1}, "ground_state": {"method": "r²SCAN", "program": "dft", "energy_above_hull_meV_per_atom": 93, "magnetic_order": "none"}, "notes_on_the_results": {"notes": ["The plasma frequency is 6.70 eV along c, 6.47 along a and 5.64 along b, with a root mean square of 6.29. On their own k-mesh, these sums have 0.38 states per eV and atom at the Fermi level.", "The resistivity times λ is 11.0 × 10⁻¹⁶ Ω m² along c, 11.0 along a and 14.1 along b, with a harmonic mean of 11.9."]}, "run_times": {"this_property": ["r²SCAN single point with band energies, 7 runs (10 atoms, 224 k-points): from 9 s (bands at 320 k-points) to 17 s (bands at 448 k-points) on 16 vCPUs, summing to 91 s.", "BoltzTraP2, band interpolation and Boltzmann transport, 4 runs (10 atoms, 7 bands): from 11 s (72 irreducible k-points) to 22 s (1,170 irreducible k-points) on 4 vCPUs (AMD EPYC), summing to 59 s.", "Together these used 28 vCPU-minutes."]}}